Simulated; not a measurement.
{"formula": "Na2PaS3", "space_group": "C2/m", "property": "magnetic ground state among collinear orders", "method": {"name": "r²SCAN", "program": "dft", "known_error": "On compounds of Ce, Yb and the actinides in our tests, it told rightly whether a magnet has a net moment or is an antiferromagnet in 29 of 41, and gave moments to 30 of 43 that have no magnetic order. Its competing phases and elements may have used any of our builds. Put on one zero, their energies agreed within 0.13 meV per atom in nine of ten, but about one magnetic run in fifty ended in another state."}, "notes": ["The moments are spins alone, and a site's is that within a sphere whose radius is about 0.4 of its atom's shortest bond.", "The values with spin–orbit coupling rest on a further run, with no atom moved and the spins started along c. All the others leave it out.", "Few compounds of Pa have been made, so a missing competing phase is likelier than usual.", "A partly filled 5f shell has several states in r²SCAN, and a calculation can end in one that is up to 0.1 eV per atom above the lowest, with another gap and another ranking of the magnetic orders.", "The moments on protactinium are the spins alone, without the orbital moment, which opposes the spin and is usually as large or larger. The real moments on protactinium, and their order, may be quite different, or they may vanish.", "The fillings of the 5f orbitals in these states weren't compared, so some of the difference between them may not be a coupling of the spins.", "r²SCAN puts the filled 5f levels of protactinium too high and the empty ones too low, so the real gap may be much wider than r²SCAN's.", "With spin–orbit coupling a gap in r²SCAN is usually too narrow, so it needn't be nearer the real one than the gap without."], "caution": "Some of these results are doubtful; see the notes after them.", "structure": {"cell": {"a": 7.061, "b": 12.217, "c": 7.004, "beta": 109.77}, "sites": [["Na", "2a", 0, 0, 0], ["Na", "2d", 0, 0.5, 0.5], ["Na", "4g", 0, 0.3395, 0], ["Pa", "4h", 0, 0.1673, 0.5], ["S", "4i", 0.2252, 0, 0.7335], ["S", "8j", 0.2455, 0.1766, 0.2686]], "relaxed_in": "r²SCAN", "starting_structure": "a calculated one from the Alexandria database"}, "values": {"magnetic_order": "antiferromagnetic", "kind_of_order_is_decided_in_this_method": true, "net_moment_μB_per_formula_unit": 0.0, "site_moments_μB": {"Pa": [0.93, -0.93]}, "with_spin_orbit": {"sizes_of_spin_moments_μB": {"Pa": 0.84}}, "without_it_on_the_same_k_points": {"sizes_of_spin_moments_μB": {"Pa": 0.93}}, "list_of_orders": [{"order": "the ground state's order (spins opposed in all of the Pa–Pa pairs at 4.00 Å, all at 4.05 Å, none at 6.98 Å and 1/3 at 7.02 Å)", "energy_meV_per_magnetic_atom": -126}, {"order": "spins opposed in all of the Pa–Pa pairs at 4.00 Å, half at 4.05 Å, half at 6.98 Å and half at 7.02 Å", "energy_meV_per_magnetic_atom": -125}, {"order": "spins opposed in none of the Pa–Pa pairs at 4.00 Å, all at 4.05 Å, all at 6.98 Å and 1/3 at 7.02 Å", "energy_meV_per_magnetic_atom": -125}, {"order": "spins opposed in all of the Pa–Pa pairs at 4.00 Å, half at 4.05 Å, half at 6.98 Å and 5/6 at 7.02 Å", "energy_meV_per_magnetic_atom": -125}, {"order": "parallel spins", "energy_meV_per_magnetic_atom": 0}]}, "ground_state": {"method": "r²SCAN", "program": "dft", "energy_above_hull_meV_per_atom": 0}, "notes_on_the_results": {"notes": ["By their coarse meshes of k-points, the list's energies can be several meV off.", "Spins are opposed in all of the Pa–Pa pairs at 4.07 Å and in all at 4.09 Å. The spins form alternating (010) layers, 2.0 to 4.1 Å apart.", "This is the lowest state found from 13 collinear starts. The list's distances and energies, per Pa, are from rougher runs with fewer k-points, on the structure relaxed from parallel spins. With the two compared states relaxed and with the full k-points, this state lies 141 meV per Pa below parallel spins. The list leaves out further states, from −5.8 up. In the list, the state at 0 is a metal."]}}